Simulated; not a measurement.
{"formula": "Ba2CuO3", "space_group": "Immm", "property": "a calculation that gave no result", "of": {"calculation": "a search for hops in a learned potential", "settings": {"ion": "O", "by": "interstitial"}}, "method": {"name": "a search for hops in a learned potential, for the crystal as relaxed in r²SCAN", "program": "UPET 0.3.1, and the DFT code"}, "notes": ["The remaining notes are on the crystal's structure and ground state.", "r²SCAN can choose the wrong magnetic order, or give one to a crystal that really has none."], "caution": "The crystal's structure or ground state is in some doubt; see the notes after the results.", "structure": {"cell": {"a": 3.802, "b": 4.105, "c": 13.091}, "sites": [["Ba", "4i", 0, 0, 0.3544], ["Cu", "2a", 0, 0, 0], ["O", "2d", 0.5, 0, 0.5], ["O", "4i", 0, 0, 0.1469]], "relaxed_in": "r²SCAN", "starting_structure": "a calculated one from the Materials Project"}, "ground_state": {"method": "r²SCAN", "program": "dft", "energy_above_hull_meV_per_atom": 0, "magnetic_order": "antiferromagnetic"}, "notes_on_the_results": {"notes": ["No barrier is given for interstitial O, since the search in the learned potential failed to reach the saddle of a hop that may decide the barrier. So DFT had no sound path to calculate. The search ran in the learned potential PET-OMat, in a supercell of 96 atoms that repeats every 11.2 Å, with the crystal's lattice held. The interstitial and its saddles were then relaxed again in a cell of 288 atoms (16.4 Å), whose energies are given. The potential has no notion of charge. The interstitial is at (0.50, 0.00, 0.00), with 2 Cu at 1.95 Å and 4 Ba at 2.69 Å. Energies are counted from the interstitial's lowest form. The lowest hops are one in which 2 atoms move together, by 2.70 and 2.70 Å, with its saddle at 1.41 eV; one in which 2 atoms move together, by 2.80 and 2.80 Å, at 1.44 eV. Of 9 candidate hops, 3 were followed to a saddle, and 1 of those proved to be several hops in a row. As the potential relaxes them, without DFT, the hops that it followed to a saddle cross the crystal along a at 1.41 eV, which is at best an upper limit. That figure doesn't count as a value. Halfway along, and roughly relaxed by the potential in the smaller cell, one hop whose saddle wasn't reached lies at 1.58 eV. The search broke down there, so that is no result. Its band had its highest image at 22.56 eV when given up, which is no result either. Every barrier, place, length and energy here, but the perfect crystal's, comes from structures that the learned potential relaxed and DFT didn't. Fixed settings of the search for hops, unless a run says otherwise: BFGS relaxes the defect's forms to 0.015 eV/Å or for 150 steps, whichever comes first. A band starts with 5 to 9 images between its ends, and has springs of 1 eV/Å² and the improved tangent. FIRE moves it to 0.3 eV/Å or for 25 steps, and then, with its top image climbing and looser limits for the others, to 0.04 eV/Å or for 80 steps. A band that passes a resting place is split there. A top image that hasn't settled is then moved on its own, by BFGS. A hop is given up if its ends relax to other places, if over 0.12 eV/Å is left on its top image, or if an atom jumps over 2.2 Å between images. In a larger cell BFGS relaxes each form and saddle to 0.01 eV/Å or for 110 steps, with a saddle kept from moving along its band. Any band still running 120 minutes into the search is stopped, and so is any relaxation at 180 minutes. Within one search, any second potential only recalculates the energies, with no atom moved, and its figures aren't given here.", "In hindsight, the atoms don't move in step in the hops whose moves are 2.70 and 2.70 Å; and 2.80 and 2.80 Å, though they're said to move together. At the top of each path, at least one of them has under a third of the fastest one's pace, for the length of its move.", "The remaining notes are on the crystal's structure and ground state.", "Without a U, the gap in r²SCAN of a compound with moments on an open d shell can be several times too narrow."]}, "run_times": {"this_calculation": ["The learned potential PET-OMat, relaxations and nudged elastic bands for an interstitial's hops (97 atoms, at least 3 paths, minima and saddles relaxed again with 289 atoms): 18 min on 16 vCPUs (AMD EPYC)."]}}